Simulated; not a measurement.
{"formula": "Ta3W", "space_group": "Immm", "property": "phonon-limited electrical resistivity", "method": {"name": "Harmonic phonons and their coupling to the electrons by linear response in r²SCAN, without spin–orbit coupling, and then the Boltzmann equation, whose result our own script scales to the converged plasma energy", "program": "dft", "known_error": "In our tests it gave 0.35 to 1.6 times the measured resistivities of 37 compounds, and typically 0.85 times."}, "notes": ["Its metals are perfectly ordered here, and a real alloy of them may not be. The resistivity is the ordered model's. Scattering by disorder is left out, and can far outweigh the phonons', so the disordered alloy's may be many times higher.", "The mesh of phonons stands for a supercell 11 Å wide. The electrons' smearing of 0.4 eV, with which the phonons were calculated, can hide a weak charge-density wave. For the sums over the Fermi surface, the phonons and their coupling were interpolated onto a much denser mesh.", "The resistivity that is given without an axis is the inverse of the conductivity's mean over directions, the mean free path is a mean too, and the plasma energy a root mean square.", "Spin–orbit coupling is left out, which may matter with Ta and W.", "In our tests on 20 superconductors, λ in r²SCAN was typically 1.5 times the value inferred from experiment."], "caution": "Some of these results are doubtful; see the notes after them.", "structure": {"cell": {"a": 3.258, "b": 4.622, "c": 9.263}, "sites": [["Ta", "2a", 0, 0, 0], ["Ta", "4j", 0.5, 0, 0.2593], ["W", "2c", 0.5, 0.5, 0]], "relaxed_in": "r²SCAN", "starting_structure": "a calculated one from the Alexandria database"}, "values": {"resistivity_300K_microohm_cm": 12, "resistivity_by_axis_300K_microohm_cm": {"a": 9.1, "b": 12, "c": 17}, "resistivity_rise_300K_percent_per_K": 0.36, "resistivity_77K_microohm_cm": 2.0, "resistivity_of_8nm_wire_along_best_of_three_axes_300K_microohm_cm": 15, "current_weighted_mean_free_path_300K_nm": 6.5, "drude_lifetime_300K_fs": 8.7, "electronic_thermal_conductivity_by_wiedemann_franz_300K_W_per_m_K": 61, "plasma_energy_eV": 6.8, "plasma_energy_by_axis_eV": {"a": 7.9, "b": 6.8, "c": 5.7}, "root_mean_square_fermi_speed_1e6_m_per_s": 0.61, "states_of_both_spins_at_fermi_level_per_eV_per_atom": 0.85, "electron_phonon_coupling_lambda": 0.53, "transport_electron_phonon_coupling": 0.5, "phonon_energy_below_which_half_of_the_transport_coupling_lies_meV": 16, "phonon_energy_below_which_half_of_the_resistivity_at_77K_lies_meV": 15}, "ground_state": {"method": "r²SCAN", "program": "dft", "energy_above_hull_meV_per_atom": 0, "magnetic_order": "none"}, "notes_on_the_results": {"notes": ["In μΩ cm, the resistivity is 1207 times the transport coupling, λ_tr, over the square of the plasma energy in eV, times 0.97 for how fully 300 K excites the phonons, and times 0.97 for the rest: the current favours the states that scatter least, and the bands change within kT of the Fermi level. The rise with temperature and the value at 77 K are by Ziman's formula, which at 77 K lay 10 to 80% above the full Boltzmann equation in our tests.", "The wire is a square one along a, the best of three directions at right angles, whose walls scatter every electron diffusely. Wires in other directions may differ: in our two tests on cubic metals, they gave up to 7% more in NiAl, and about twice as much in ReO₃.", "The mean free path isn't scaled to the converged plasma energy, and its convergence with the mesh for the Fermi surface wasn't checked. With an eighth of the points on the mesh for the Fermi surface, the resistivity comes out 3% lower, and changes by up to 4% along single directions, and the wire's differs by 4%. The full mesh's density of states is within 3% of the converged one. The phonons' own mesh wasn't refined. At q = (0, 0.5, 0.5) and q = (0.5, 0, 0.5) in the reciprocal axes of the cell that is given, where a distortion would double the primitive cell, the phonons are merely interpolated, so an instability there could be missed."]}, "run_times": {"this_property": ["r²SCAN single point (4 atoms, 128 k-points): 5 s on 4 vCPUs (AMD EPYC).", "r²SCAN relaxation (4 atoms, 540 k-points, 4 steps): 15 s on 4 vCPUs (AMD EPYC).", "r²SCAN relaxation (4 atoms, 3,000 k-points, 4 steps): 14 s on 16 vCPUs (AMD EPYC).", "r²SCAN DFPT electron–phonon coupling with its ground state, Boltzmann resistivity and Eliashberg equations (4 atoms, 432 k-points, 16-point q-mesh, 8,192-point fine k- and q-mesh): 53 min on 16 vCPUs (AMD EPYC).", "Together these used 14 vCPU-hours."]}}